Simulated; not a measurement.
{"material": "amorphous Si₈₃B₁₇ oxide", "nominal_atomic_percent": {"B": 5.83, "O": 65.69, "Si": 28.47}, "how_its_cells_were_made": "The learned potential PET-MAD-S 1.6 cooled 6 melts of about 102 atoms (starting temperature 4300 to 4500 K) at 120 K/ps, with its pressure corrected to DFT's, to 45% of their starting temperature, and then to 300 K in a few ps. VASP, in r²SCAN+rVV10 without spin, then relaxed each glass's atoms and volume at 0 K. Springs kept the hot anions from pairing. So fast a quench leaves more disorder than a real glass has, and the composition may really crystallise or unmix.", "cell": "Number 1 of 6. One cell's values scatter about the glass's.", "atoms_in_the_cell": {"B": 6, "O": 65, "Si": 28}, "structure": {"method": "A learned potential's quench, last relaxed in r²SCAN+rVV10 by our DFT code.", "cubic_cell_side_angstrom": 11.345, "positions_angstrom": {"B": [[10.14, 5.09, 3.8], [1.98, 2.39, 5.77], [10.94, 0.28, 8.28], [9.39, 10.23, 3.77], [5.83, 7.4, 3.82], [8.35, 0.56, 11.3]], "O": [[4.51, 1.86, 0.06], [6.76, 8.58, 9.11], [0.06, 5.28, 4.26], [9.83, 8.43, 10.05], [5.39, 1.24, 6.27], [10.86, 6.25, 8.97], [1.42, 0.56, 3.29], [3.47, 6.43, 11.3], [7.18, 1.26, 11.12], [6.45, 6.54, 7.52], [0.93, 3.98, 8.97], [1.84, 8.79, 7.39], [5.52, 6.92, 5.06], [5.42, 1.42, 9.09], [1.39, 7.3, 5.24], [5.4, 10.76, 10.84], [0.19, 1.49, 8.45], [6.85, 8.83, 0.95], [2.08, 6.37, 8.55], [0.52, 5.29, 6.76], [8.46, 10.13, 2.76], [5.75, 6.25, 10.04], [2.63, 5.05, 5.18], [5.26, 6.79, 2.74], [10.99, 9.97, 0.45], [4.27, 4.31, 3.26], [10.44, 1.73, 3.17], [8.63, 9.26, 7.43], [9.18, 4.35, 4.44], [5.08, 3.89, 5.73], [5.74, 10.48, 2.2], [10.84, 8.83, 6.21], [7.14, 2.67, 4.61], [8.97, 10.32, 5.07], [8.28, 6.4, 9.39], [10.87, 3.05, 0.94], [6.86, 4.85, 3.17], [2.2, 2.56, 7.09], [10.71, 10.21, 3.47], [1.62, 8.28, 11.34], [6.96, 11.12, 7.94], [1.56, 9.88, 4.95], [1.25, 3.19, 2.86], [3.44, 8.39, 9.48], [11.14, 7.69, 1.78], [9.91, 6.14, 0.05], [0.78, 5.3, 1.26], [8.65, 10.75, 10.63], [2.25, 3.25, 0.5], [6.71, 8.43, 3.68], [9.81, 5.58, 2.56], [6.07, 8.99, 6.64], [5.37, 4.89, 0.95], [1.56, 9.53, 2.29], [8.42, 3.01, 2.26], [10.38, 11.3, 7.07], [9.3, 1.02, 0.82], [7.04, 2.56, 7.3], [4.13, 8.86, 0.65], [4.09, 4.14, 10.16], [4.0, 7.38, 7.09], [2.55, 2.02, 9.59], [3.02, 2.53, 4.88], [0.73, 2.15, 5.26], [10.9, 10.74, 9.31]], "Si": [[9.74, 2.22, 1.78], [7.02, 9.46, 2.48], [7.9, 3.72, 3.62], [0.98, 3.7, 1.35], [6.21, 1.18, 7.7], [0.65, 8.89, 1.12], [3.76, 3.97, 4.76], [9.72, 9.95, 6.46], [6.16, 2.68, 5.89], [3.36, 2.81, 10.75], [0.76, 5.47, 8.34], [5.42, 5.18, 2.53], [5.52, 7.46, 6.57], [6.81, 6.94, 9.05], [2.84, 7.74, 8.13], [5.65, 1.0, 10.63], [1.09, 8.7, 5.95], [5.47, 9.74, 0.73], [1.16, 5.71, 5.35], [0.98, 10.38, 3.53], [0.64, 1.92, 3.65], [10.77, 6.18, 1.4], [9.73, 6.83, 9.95], [10.08, 9.97, 10.46], [3.18, 7.99, 11.03], [4.69, 5.43, 10.93], [7.08, 9.52, 7.81], [1.43, 2.5, 8.52]]}}, "density": {"method": "The volume that VASP's r²SCAN+rVV10 gave after the learned potential's quench.", "known_error": "It was 4% from the measured density (root mean square) in 45 oxide glasses and dense films.", "g_per_cm3": 2.15}, "thermal_conductivity": {"method": "Calculated by the harmonic theory of Allen and Feldman, in r²SCAN+rVV10 without spin, by our plane-wave PAW DFT code. That relaxed the cell's atoms again at its volume, to 0.003 eV/Å, and found its force constants by perturbation theory, at 500 eV and Γ. They were interpolated to 4×4×4 wavevectors, with the long-ranged forces of the Born charges. A mode's diffusivity sums its couplings to the others by the heat flux, and we gave that sum's delta function a Gaussian's standard deviation of 1.6 meV, which is four spacings of the lower half of the modes. The modes have Bose–Einstein statistics, and the structure is frozen at every temperature. Anharmonicity, the long free paths of sound waves, any electrons' heat and a film's interfaces are left out.", "known_error": "It usually reads low, and it failed its check on films. For about 55 bulk oxide glasses at room temperature, it gave a median 0.8 of the measured value, and 0.65 to 1.1 for eight in ten. About a quarter of those were measured as diffusivities, which we multiplied by our own heat capacities. For 19 oxide and nitride films the median was 0.8 too, but that range was 0.5 to 1.6, and it predicted the changes between one laboratory's films no better than assuming none. In–Zn and In–Ga–Zn oxides read 0.45 to 0.75, and no oxide of Hf or Zr could be checked. Other temperatures are nearly unchecked, and the cold values can be much lower still, as Si₃N₄'s was at 100 K.", "at_300_k_w_per_m_k": 0.954, "along_x_y_and_z_at_300_k_w_per_m_k": [1.02, 0.832, 1.01], "by_temperature_w_per_m_k": {"100 K": 0.472, "150 K": 0.658, "200 K": 0.789, "250 K": 0.883, "300 K": 0.954, "400 K": 1.05, "500 K": 1.11, "600 K": 1.15}}, "dielectric_response": {"method": "Perturbation theory in r²SCAN+rVV10 by our DFT code, on a shifted 2×2×2 mesh, with the ions' part from the harmonic modes at Γ. One soft mode can dominate that part in a cell.", "known_error": "These weren't themselves checked against measurements. In 356 oxide cells both constants were a median 2% above those of a method in VASP, whose static constant erred by about 25% against measured oxides. That one was 1.6 to 1.8 times too high for five of nine films with much La or Zr, and only 0.4 to 0.6 of the four highest measured constants, those of Nb₂O₅, SrTa₂O₆, LaLuO₃ and a bismuth borate.", "electronic_dielectric_constant": 2.13, "static_dielectric_constant": 3.65, "mean_born_charges_e": {"B": 2.24, "O": -1.59, "Si": 3.2}}, "run_times": ["r²SCAN+rVV10 relaxation, perturbation theory with a field and Allen–Feldman sums in our DFT code (99 atoms): 406 s on 16 vCPUs (AMD EPYC)."]}